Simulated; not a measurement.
{"formula": "Sc6CP2S3", "space_group": "C2/m", "property": "electric field gradients and quadrupole couplings", "method": {"name": "r²SCAN", "program": "dft", "known_error": "In our tests on 74 crystals, 83 quadrupole couplings of various elements lay typically 10% from the measured ones, and within 25% four times in five, though small ones can be far off."}, "notes": ["The gradients are for atoms at rest. Vzz is the tensor's principal value of largest size. A coupling is the size of eQVzz/h, for the isotope's tabulated quadrupole moment Q (Stone, IAEA, INDC(NDS)-0833, 2021). A site's number counts its element's sites in the structure's order."], "caution": "Some of these results are doubtful; see the notes after them.", "structure": {"cell": {"a": 16.038, "b": 3.622, "c": 7.383, "beta": 103.7}, "sites": [["Sc", "4i", 0.1483, 0, 0.0766], ["Sc", "4i", 0.1655, 0, 0.5788], ["Sc", "4i", 0.4992, 0, 0.7853], ["C", "2a", 0, 0, 0], ["P", "4i", 0.3336, 0, 0.6683], ["S", "2c", 0, 0, 0.5], ["S", "4i", 0.3324, 0, 0.1645]], "relaxed_in": "r²SCAN", "starting_structure": "a calculated one from the Alexandria database"}, "values": {"sites": {"Sc1": {"Vzz_1e21_V_per_m2": 0.36, "asymmetry": 0.37, "Vzz_axis": "at 63° to its shortest bond (to C)", "isotope": "45Sc", "quadrupole_coupling_size_MHz": 1.91, "highest_NQR_line_MHz": 0.403}, "Sc2": {"Vzz_1e21_V_per_m2": 0.23, "asymmetry": 0.31, "Vzz_axis": "at 76° to its shortest bond (to P)", "isotope": "45Sc", "quadrupole_coupling_size_MHz": 1.22, "highest_NQR_line_MHz": 0.258}, "Sc3": {"Vzz_1e21_V_per_m2": 0.56, "asymmetry": 0.08, "Vzz_axis": "at 49° to its shortest bond (to C)", "isotope": "45Sc", "quadrupole_coupling_size_MHz": 2.98, "highest_NQR_line_MHz": 0.638}, "C": {"Vzz_1e21_V_per_m2": -0.48, "asymmetry": 0.06}, "P": {"Vzz_1e21_V_per_m2": -0.22, "asymmetry": 0.49}, "S1": {"Vzz_1e21_V_per_m2": 1.44, "asymmetry": 0.38, "isotope": "33S", "quadrupole_coupling_size_MHz": 2.41, "highest_NQR_line_MHz": 1.23}, "S2": {"Vzz_1e21_V_per_m2": 0.69, "asymmetry": 0.44, "isotope": "33S", "quadrupole_coupling_size_MHz": 1.16, "highest_NQR_line_MHz": 0.597}}}, "ground_state": {"method": "r²SCAN", "program": "dft", "energy_above_hull_meV_per_atom": 23, "magnetic_order": "none"}, "notes_on_the_results": {"notes": ["At Sc2, a coarser mesh of k-points changes the gradient by 5%.", "At C, P, S1 and S2, a coarser mesh of k-points may change the gradient by up to a quarter, or by 0.04 × 10²¹ V/m² where it is small."]}, "run_times": {"this_property": ["r²SCAN single point with electric field gradients, 2 runs (12 atoms): 8 s (450 k-points) and 16 s (972 k-points) on 16 vCPUs (AMD EPYC)."]}}